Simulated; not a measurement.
{"title": "Diffusion of Sn through IrAl, by Al vacancies", "series": ["Guests in IrAl, on the Al site", "Sn in intermetallic compounds, on a host atom's site"], "method": "Plane-wave PAW DFT in our DFT code, in a neutral periodic cell of the ideal crystal, of fixed size, at 0 K, with no zero-point energy or spin–orbit coupling. The learned potential PET-OMat-S 1.0 proposed starting structures, and gives none of the values. r²SCAN relaxed them with quicker settings: a 2×2×2 k-mesh, a smearing of 0.2 eV, coarser grids, larger cores for a host's late metals, and plane waves that fade out around 390 eV. r²SCAN's energies are single points at those structures, on a 5×5×5 mesh (interpolated from a coarser one) with that cutoff at 570 eV and a search for lower electronic and magnetic states, and are extrapolated from a smearing of 0.1 eV to none. PBEsol, RPBE and optB86b-vdW gave single points on the coarse mesh, with spin only where r²SCAN has moments and with those structures stretched to each one's own lattice, and take r²SCAN's correction for the mesh.", "search": "The potential found 7 forms and tried 58 paths between them. r²SCAN then made 8 relaxations, screened the saddles that could matter by single points, and made 2 climbing-image elastic bands, from bent starts. No saddle's vibrations were calculated. The search allows one vacancy, within 5.4 Å of the guest, and at most one host atom on a wrong site, so it leaves out clusters of vacancies. This is diffusion through the perfect lattice, while in a real film grain boundaries are often much faster.", "definitions": "The migration barrier is the highest saddle of the lowest path found on which the guest can travel without end, over the defect's lowest form. The pair has to travel as a whole, so the vacancy must also get round the guest, or leave it and come back. A binding energy is positive where the two attract. The activation energies are the highest saddle over the lone guest on its site, with and without the cost of making the vacancy, and hold at low temperature while few guests are paired. But where a vacancy costs less than the binding energy, most guests on these sites are paired in equilibrium, so the one with equilibrium vacancies counts from the pair, and equals the migration barrier. Clusters aren't allowed for. A guest that prefers another sort of site has to pay that difference too. A removed host atom joins its own pure element (face-centred cubic Ir; face-centred cubic Al), so energies for different sites aren't for one equilibrium. A relaxation volume is by how much the defect would swell a free crystal, and directions are on the conventional cell's three axes.", "known_errors": "Against measurements, the main method's activation energies with equilibrium vacancies, taken at a pure element's chemical potential or midway between the two and not at these records' narrower limits, were 51% off on average (2.25 eV, and at worst 101% too high, for Mo in MoSi₂) for 10 cases in TiC, ZrC, NbC, NiAl, MoSi₂, TiSi₂, CoSi₂ and TiN, and 9 were too high. That misses our mark for the values. The other functionals erred alike. The cell's size and the search's limits explain a part. The rest, which wasn't tested, is probably that real samples are off stoichiometry, and diffuse by clusters of defects or along boundaries. So diffusion in a real film may be many decades faster. The barrier wasn't checked apart from the other terms. In tests, a final mesh 1.6 times as dense moved 9 barriers by 0.01 eV on average (0.4% of their size, and 0.03 eV at most), and 21 vacancies' formation energies by 0.03 eV on average (1.4% of their size, and 0.13 eV at most). Cells of twice the size moved 14 barriers by 0.09 eV on average (3.0% of their size, and 0.39 eV at most), and 12 vacancies' formation energies by 0.07 eV on average (2.3% of their size, and 0.29 eV at most). VASP in our DFT code's place moved 7 barriers by 0.01 eV on average (0.3% of their size, and 0.02 eV at most), and 4 vacancies' formation energies by 0.01 eV on average (0.3% of their size, and 0.02 eV at most). The search can miss a lower path or form. Of 53 routes that a test searched again, twice as hard and with other potentials, 4 ended with a saddle or a resting form over 0.1 eV lower, and 2 with one that much higher, by up to 23% of the barrier. Binding energies are less sure in proportion. The denser mesh moved 7 of them by 0.03 eV on average (9% of their size, and 0.06 eV at most), and the larger cells moved 10 by 0.04 eV (10%, and 0.14 eV at most).", "doubts": ["Some of these results are doubtful; see the notes after them."], "host": {"name": "IrAl", "structure": "CsCl type", "space_group": "Pm-3m (221)", "r²SCAN lattice constants, Å": [2.994, 2.994, 2.994], "r²SCAN bulk modulus, GPa": 250, "supercell": "108 sites, at least 12.7 Å from their images", "formation energy, eV per atom": {"r²SCAN": -1.04, "PBEsol": -0.93, "RPBE": -0.92, "optB86b-vdW": -0.93}, "r²SCAN mean Bader charges, e": {"Ir": -2.33, "Al": 2.33}}, "values": {"migration barrier, eV": {"r²SCAN": 2.32, "PBEsol": 2.22, "RPBE": 1.97, "optB86b-vdW": 1.99}, "vacancy's formation energy, eV": {"against pure Al": {"r²SCAN": 1.37, "PBEsol": 1.52, "RPBE": 1.24, "optB86b-vdW": 1.32}}, "binding energy of the lowest pair, eV": {"r²SCAN": 0.5, "PBEsol": 0.43, "RPBE": 0.41, "optB86b-vdW": 0.42}, "activation energy at a fixed concentration of vacancies, eV": {"r²SCAN": 1.82, "PBEsol": 1.78, "RPBE": 1.55, "optB86b-vdW": 1.57}, "r²SCAN binding energy of a pair 5.19 Å apart, partly with the quicker settings, eV": 0.16, "the path's highest hop that moves the guest": {"in which": "the guest moves 2.78 Å", "its top over the lowest pair, eV": {"r²SCAN": 2.23, "PBEsol": 2.09, "RPBE": 1.82, "optB86b-vdW": 1.88}}, "directions": "That barrier is for travel in all three dimensions.", "agreement": "r²SCAN, PBEsol, RPBE and optB86b-vdW put the migration barrier from 1.97 to 2.32 eV, a spread of 15% of r²SCAN's value."}, "rates": {"about": "Each is log₁₀ of a rate in s⁻¹, as ν exp(−E/kT) with that functional's energy. ν is 7.1 THz, the frequency in a sine-shaped well of the limiting hop's r²SCAN height, length and mass. That leaves out the entropy and the number of equivalent hops, which can add two or more decades, and an error of 0.1 eV is 0.75 decades at 400 °C.", "one pair's passages over the highest saddle": {"100 °C": {"r²SCAN": -18.5, "PBEsol": -17.1, "RPBE": -13.7, "optB86b-vdW": -14.0}, "400 °C": {"r²SCAN": -4.5, "PBEsol": -3.8, "RPBE": -1.9, "optB86b-vdW": -2.0}, "800 °C": {"r²SCAN": 2.0, "PBEsol": 2.4, "RPBE": 3.6, "optB86b-vdW": 3.5}}}, "the lowest form, in r²SCAN": {"form": "The guest is on a site of Al, 0.1 Å from its centre. Empty site: Al (2.9 Å from the guest).", "guest's nearest atoms' distances, Å": {"Ir": [2.61, 2.61, 2.61, 2.61, 2.69, 2.69, 2.69, 2.69], "Al": [3.03, 3.03, 3.03, 3.03, 3.12]}, "guest's Bader charge, e": 1.06, "guest's Bader volume, Å³": 12.8, "guest's moment, μB": 0.0, "relaxation volume, Å³": 1.2, "atoms around the guest (x y z from it, Å)": "Ir -1.41 -1.55 -1.55; Ir -1.41 1.55 1.55; Ir -1.41 1.55 -1.55; Ir -1.41 -1.55 1.55; Ir 1.63 1.52 1.52; Ir 1.63 -1.52 1.52; Ir 1.63 1.52 -1.52; Ir 1.63 -1.52 -1.52; Al 0.09 0.00 3.03; Al 0.09 -3.03 0.00; Al 0.09 3.03 0.00; Al 0.09 0.00 -3.03; Al 3.12 0.00 0.00"}, "the highest saddle, in r²SCAN": {"on a hop in which": "an atom of Al moves 2.87 Å", "that atom's nearest atoms' distances, Å": {"Ir": [2.32, 2.32, 2.37, 2.37], "Sn": [2.94]}, "guest's nearest atoms' distances, Å": {"Ir": [2.63, 2.63, 2.66, 2.66, 2.7, 2.7, 2.76, 2.76], "Al": [2.88, 2.94, 3.08, 3.11, 3.11, 3.15]}, "guest's Bader charge, e": 1.02, "guest's Bader volume, Å³": 13.1, "guest's moment, μB": 0.0, "relaxation volume, Å³": 8.7, "atoms around the guest (x y z from it, Å)": "Ir 1.35 1.58 -1.62; Ir 1.35 -1.58 -1.62; Ir 1.26 1.86 1.43; Ir 1.26 -1.86 1.43; Ir -1.67 -1.56 1.43; Ir -1.67 1.56 1.43; Ir -1.67 -1.51 -1.59; Ir -1.67 1.51 -1.59; Al -0.01 0.00 2.88; Al 2.65 0.00 1.27; Al -0.13 0.00 -3.08; Al -0.18 -3.10 -0.12; Al -0.18 3.10 -0.12; Al -3.15 0.00 -0.07"}, "path": {"about": "Energies here are r²SCAN's with the quicker settings, over form A, which is the lowest with the final ones. These hops can be repeated without end, and each round advances the guest by 2.12 Å along [1 -1 0] on average.", "forms": {"A": {"energy, eV": 0.0, "form": "The guest is on a site of Al, 0.1 Å from its centre. Empty site: Al (2.9 Å from the guest)."}, "B": {"energy, eV": 0.32, "form": "The guest is on a site of Al, 0.02 Å from its centre. Empty site: Al (4.2 Å from the guest)."}}, "hops": [{"from": "A", "to": "B", "in which": "an atom of Al moves 2.87 Å", "top, eV": 2.34}, {"from": "B", "to": "A", "in which": "an atom of Al moves 2.87 Å", "top, eV": 2.34}, {"from": "A", "to": "A", "in which": "the guest moves 2.78 Å", "top, eV": 2.23}]}, "notes_on_the_results": {"doubts": ["In r²SCAN this ideal crystal would gain by forming vacancies at any chemical potentials, so a real one probably differs from it, and nothing is given for an equilibrium.", "A host atom's hop limits the path, and atoms can take wrong sites well under its top. Cycles with two host atoms on wrong sites weren't tried, so the barrier is an upper bound."]}, "run_times": ["r²SCAN relaxation of the perfect supercell, in our DFT code (108 atoms): 48 s on 16 vCPUs (AMD EPYC).", "r²SCAN single points at the full cutoff, on the fine mesh with a search for lower electronic states, and on the coarse mesh, in our DFT code, 6 runs (107 to 108 atoms): 36 to 47 s each on one H100.", "single points in PBEsol, RPBE, optB86b-vdW, in our DFT code, 4 runs (107 to 108 atoms): 10 to 23 s each on one H100.", "relaxations of a reference crystal or molecule in each functional, in our DFT code, 8 runs (1 to 4 atoms): 6 to 42 s each on 8 vCPUs (AMD EPYC).", "a search for forms and paths with the learned potential PET-OMat-S 1.0, which only proposes structures (107 atoms): 551 s on 8 vCPUs (AMD EPYC).", "a stretch of the search for the lowest path, which is many r²SCAN relaxations and elastic bands, in our DFT code (107 atoms): 50 s on one H100.", "a search for single sites' forms with the learned potential PET-OMat-S 1.0, which only proposes structures, 2 runs (107 to 108 atoms): 52 to 178 s each on 4 vCPUs (AMD EPYC, Intel Xeon).", "r²SCAN relaxations of one site, in our DFT code, 2 runs (107 to 108 atoms): 45 to 69 s each on 8 vCPUs (AMD EPYC, AMD EPYC 9755)."]}